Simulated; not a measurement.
{"formula": "CuU3O10", "space_group": "P-1", "property": "magnetic ground state among collinear orders", "method": {"name": "r²SCAN", "program": "dft", "known_error": "On insulators without a U in our tests, it told rightly whether a magnet has a net moment or is an antiferromagnet in 124 of 135, missed measured ordered moments by 0.4 μB on average, and gave an order to 9 of 22 that really have none."}, "notes": ["The moments are spins alone, and a site's is that within a sphere whose radius is about 0.4 of its atom's shortest bond.", "A label such as U1 counts that element's sites, in the structure's order.", "The values with spin–orbit coupling rest on a further run, with no atom moved and the spins started along c. All the others leave it out.", "With spin–orbit coupling a gap in r²SCAN is usually too narrow, so it needn't be nearer the real one than the gap without."], "caution": "Some of these results are doubtful; see the notes after them.", "structure": {"cell": {"a": 5.608, "b": 5.62, "c": 7.59, "alpha": 71.04, "beta": 69.92, "gamma": 70.61}, "sites": [["Cu", "1a", 0, 0, 0], ["U", "1b", 0, 0, 0.5], ["U", "2i", 0.4547, 0.5445, 0.7701], ["O", "2i", 0.0821, 0.9274, 0.7492], ["O", "2i", 0.2392, 0.3296, 0.8619], ["O", "2i", 0.2909, 0.6869, 0.4689], ["O", "2i", 0.3141, 0.2346, 0.3521], ["O", "2i", 0.3061, 0.7019, 0.0363]], "relaxed_in": "r²SCAN", "starting_structure": "a calculated one from the Materials Project"}, "values": {"magnetic_order": "antiferromagnetic", "kind_of_order_is_decided_in_this_method": true, "net_moment_μB_per_formula_unit": 0.0, "site_moments_μB": {"Cu": [0.67, -0.67], "U1": [0.06, -0.06], "O1": [0.05, -0.05], "O5": [0.06, -0.06]}, "with_spin_orbit": {"sizes_of_spin_moments_μB": {"Cu": 0.67}}, "without_it_on_the_same_k_points": {"sizes_of_spin_moments_μB": {"Cu": 0.67}}, "list_of_orders": [{"order": "the ground state's order (spins opposed in half of the Cu–Cu pairs at 5.61 Å and none at 7.59 Å)", "energy_meV_per_magnetic_atom": -2.3}, {"order": "spins opposed in all of the Cu–Cu pairs at 5.61 Å and none at 7.59 Å", "energy_meV_per_magnetic_atom": -0.2}, {"order": "parallel spins", "energy_meV_per_magnetic_atom": 0}, {"order": "spins opposed in half of the Cu–Cu pairs at 5.61 Å and all at 7.59 Å", "energy_meV_per_magnetic_atom": 2.5}]}, "ground_state": {"method": "r²SCAN", "program": "dft", "energy_above_hull_meV_per_atom": 0}, "notes_on_the_results": {"notes": ["By their coarse meshes of k-points, the list's energies can be several meV off.", "Spins are opposed in half of the Cu–Cu pairs at 5.61 Å and in all at 6.49 Å. The spins form alternating (010) layers, 5.1 Å apart.", "This is the lowest state found from nine collinear starts. The list's distances and energies, per Cu, are from rougher runs with fewer k-points, on the structure relaxed from parallel spins. With the full k-points, and relaxed only where that promised a gain, this state lies 2.3 meV per Cu below parallel spins. Relaxing this order promised next to no gain, so its structure is the one to which the parallel start relaxed. The list leaves out further states, from +4.7 up.", "Without a U, the gap in r²SCAN of a compound with moments on an open d shell can be several times too narrow."]}}